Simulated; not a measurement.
{"formula": "Na4NiU3N8", "space_group": "C2/m", "property": "refractive index and optical absorption", "method": {"name": "r²SCAN by independent particles, moved to HSE06's gap, without excitons, local fields, phonons or spin–orbit coupling", "program": "dft", "known_error": "In our tests on 54 crystals with direct gaps over 1.2 eV, it missed the refractive index measured below the gap by 3% on average, while Abbe numbers were about a quarter too high, and absorption near the edge was often only half the measured."}, "notes": ["The onsets share the error of HSE06's gap. In our three tests on gaps that end in an empty f level, HSE06 without spin–orbit coupling lay 0 to 1.1 eV above the measured optical gap.", "Coordinates of k are in the reciprocal axes of the conventional cell.", "The remaining notes are on the crystal's structure and ground state.", "One of its competing phases is an azide, and r²SCAN makes azides too stable beside N₂. So an azide can seem stable though the real one would release energy by giving off N₂.", "In our tests against measurement, r²SCAN bound U₂N₃ too strongly, by 0.12 to 0.15 eV per atom, though it had UN's formation energy right."], "caution": "Some of these results are doubtful; see the notes after them.", "values": {"refractive_index_at_long_wavelengths": 2.6, "electronic_permittivity": 6.78, "refractive_index_at_589_nm": 2.92, "refractive_index_at_589_nm_by_polarisation": {"nearly perpendicular to the ab plane": 2.26, "at 4° from a": 3.18, "along b": 3.21}, "birefringence_at_long_wavelengths": 0.746, "birefringence_at_589_nm": 0.955, "abbe_number": null, "onset_of_direct_absorption_at_1_per_μm_eV": 2.28, "onset_above_band_gap_eV": 0.05, "onset_of_direct_absorption_at_10_per_μm_eV": 2.61, "direct_absorption_at_589_nm_per_μm": 0, "efficiency_of_an_ideal_solar_cell_0.5_μm_thick_by_direct_absorption_percent": 16.5}, "structure": {"cell": {"a": 12.412, "b": 6.444, "c": 6.617, "beta": 122}, "sites": [["Na", "2a", 0, 0, 0], ["Na", "2b", 0, 0.5, 0], ["Na", "4e", 0.25, 0.25, 0], ["Ni", "2c", 0, 0, 0.5], ["U", "2d", 0, 0.5, 0.5], ["U", "4f", 0.25, 0.25, 0.5], ["N", "4i", 0.2738, 0, 0.3061], ["N", "4i", 0.2798, 0, 0.7241], ["N", "8j", 0.0331, 0.2417, 0.3379]], "relaxed_in": "r²SCAN", "starting_structure": "a calculated one from the Alexandria database"}, "ground_state": {"method": "r²SCAN", "program": "dft", "energy_above_hull_meV_per_atom": 81, "magnetic_order": "none"}, "notes_on_the_results": {"notes": ["Every transition is moved up by 1.68 eV, which makes the least direct gap 2.28 eV, as in HSE06. The band gap in HSE06 is 2.23 eV, and without phonons nothing is absorbed between the two. The calculated cell is nearly 2 copies of a smaller one, whose bands it folds together, so the least direct gap here may be an indirect gap of that smaller cell.", "The transition across r²SCAN's least direct gap, at the zone-boundary point k = (0, 0, 0.5) in this cell's folded zone, is weak: its Kane energy 2|p|²/m is 0.04 eV, as a mean over polarisations. No transition at that point up to 3.0 eV higher has a mean Kane energy of 1 eV.", "Some polarisation reaches 1 per μm at 2.28 eV, and at 2.57 eV all of them do, a spread of 0.29 eV. The first polarisation lies at 5° from a and the last nearly perpendicular to the ab plane, 89° apart.", "Up to 9 eV, the mean ε₂, smoothed by 0.1 eV, has peaks of 3.8 at 3.2 eV, 6.4 at 3.9 eV, 7.3 at 5.2 eV and 7.3 at 7.0 eV.", "The mean index rises by 0.2423 from 656 to 486 nm, for an Abbe number of 7.9, which doesn't count, since the crystal absorbs at or near those wavelengths.", "Sunlight (AM1.5G) offers 10.2 mA/cm² above the band gap of 2.23 eV, of which a film 500 nm thick on a mirror, with no reflection at its front, absorbs 9.3 by direct transitions. With only the radiative loss of a perfect absorber with that gap, a film's efficiency would be 16.5%. That is as uncertain as the absorption near the edge.", "The shift exceeds the gap that it corrects, so the strength of the absorption near the edge is uncertain. With an empty 5f shell, the real absorption can begin far under HSE06's gap. UO₃'s begins about 1 eV under it (Wei et al., Chem. Sci. 16, 6744, 2025), and uranyl salts absorb from 2.5 eV (Skrodzki et al., Sci. Rep. 8, 11629, 2018), though our HSE06 gives UO₂F₂ a gap of 5.0 eV. If p, d or f levels of uranium form a band edge, spin–orbit coupling mixes them, which can brighten a weak or forbidden transition, though not one that parity forbids, and can shrink the spread between polarisations. r²SCAN misplaces the f levels of uranium, so the transitions from or to them are unreliable.", "Spin–orbit coupling, which is left out, narrows the band gap by 0.17 eV, and may move the onsets by as much. The absorption at 589 nm could then be much stronger.", "The remaining notes are on the crystal's structure and ground state.", "At its size, the gap in r²SCAN is typically 20 to 40% too narrow, by our tests, and can be under half the real one."]}, "run_times": {"this_property": ["HSE06 single point with band energies (16 atoms, 75 k-points, bands at 7 k-points): 6.1 min on 16 vCPUs (Intel Xeon).", "r²SCAN single point with independent-particle optics (16 atoms, 144 k-points, 36-point k-mesh for the optics, 158 bands, k·p interpolation between the k-points): 79 s on 4 vCPUs (Intel Xeon).", "r²SCAN single point with independent-particle optics (16 atoms, 144 k-points, 1 k-point for the optics, 62 empty bands): 55 s on 4 vCPUs (Intel Xeon).", "Together these used 1.8 vCPU-hours."]}}